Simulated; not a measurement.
{"material": "amorphous Mg₀.₆Sr₀.₄O₀.₆₁N₀.₂₆ on GaN", "family": "amorphous insulators on GaN and silicon carbide", "design": {"channel": "GaN", "host": "Mg", "guest": "Sr", "share": 0.4, "nitrogen": 0.3}, "what": "one periodic stack of amorphous Mg₀.₆Sr₀.₄O₀.₆₁N₀.₂₆ and GaN(0001), with two interfaces", "formula": "Ga120Mg41Sr27H18N140O47", "method": "Quenched from the melt with the learned potential PET-MAD, and partly relaxed in r²SCAN with the channel's inner planes held. The barriers use this stack's line-up, HSE06 edges for the channel, and dielectric-dependent PBE0 edges for the vibrating glass. The channel is two mirrored halves, whose backs are capped with hydrogen and face each other across a gap.", "check_against_measurements": {"summary": "Barriers for holes were compared with 18 photoemission values from three groups, mostly of simple oxides on GaN. A change of insulator within one group's values was 0.63 eV off, against 1.03 eV for predicting no change, but among the metal oxides alone it was hardly better than predicting no change. Barriers for electrons failed the same check (1.6 eV off, no better than no change), and oxynitrides, the interface's own dipole and the other properties are unchecked.", "properties": {"barrier for holes": {"bar": "missed, with an error in a change of 0.63 eV, where 0.5 was allowed and predicting no change gives 1.03", "least_change_taken_as_resolved": "0.65 eV"}}, "failed": {"barrier for electrons": "an error in a change of 1.63 eV, against a bar of 0.50 and 1.60 for predicting no change"}}, "known_limit": "Against 12 measured cases on GaN and SiC, ten of this method's conduction edges were within about 0.8 eV, as often high as low. MgO's was about 3 eV too low, and that of an oxide of Al and Ti 1.5 eV too high. So a change in the barrier for electrons between insulators was no better than predicting none.", "caveats": ["By our own rule, a cell is partly crystallised if its cations' strongest Bragg peak is over half a perfect crystal's. Glassy ones have 0.15 to 0.4 of it, and some lie between.", "The hybrid's gaps of these glasses can miss those of real films by about 2 eV either way. Silica's is 9.9 eV against a measured 8.9 (Afanas'ev and Stesmans, 2000), and MgO's barriers on GaN are 2.3 eV for holes and 0.1 for electrons, against a measured 1.2 and 2.8 (Supardan and colleagues, 2019)."], "why_null": "On GaN, this method put the conduction edge about 3 eV too low for MgO, and 1.5 eV too high for an oxide of Al and Ti, so it gives no barrier for electrons for insulators like those.", "against_photoemission": "This very pair wasn't compared. In the check's MgO on GaN, the insulator's conduction edge over the channel's valence edge is 2.91 eV below one group's measured value, and the barrier for holes is 1.12 eV above one group's measured value. Nitrogen moves the valence edge, and this design may miss by another amount.", "quench_ps": 13.8, "partly_crystallised": false, "strongest_bragg_peak_of_the_cations": 0.231, "barriers_ev": {"electrons": null, "holes": -0.113}, "r2scan_gap_at_one_k_point_ev": 0.059, "largest_force_left_ev_angstrom": 0.208, "structure_from_learned_potential": {"lattice_angstrom": [[9.567, 5.524, 0.0], [-9.567, 5.524, 0.0], [0.0, 0.0, 51.184]], "sites_fractional": [["Ga", 0.9967, 0.4996, 0.5486], ["Ga", 0.1767, 0.8453, 0.5491], ["Ga", 0.9916, 0.0153, 0.5531], ["Ga", 0.1773, 0.3368, 0.5511], ["Ga", 0.3287, 0.6701, 0.5483], ["Ga", 0.3303, 0.167, 0.5416], ["Ga", 0.4973, 0.5059, 0.5423], ["Ga", 0.6564, 0.8352, 0.5521], ["Ga", 0.5273, 0.0196, 0.5474], ["Ga", 0.6666, 0.3387, 0.5496], ["Ga", 0.8381, 0.6782, 0.5489], ["Ga", 0.8156, 0.1599, 0.5493], ["N", 0.1622, 0.6701, 0.536], ["N", 0.3478, 0.0095, 0.5352], ["N", 0.1642, 0.1682, 0.5358], ["N", 0.3313, 0.5054, 0.5347], ["N", 0.4948, 0.8363, 0.5357], ["N", 0.4988, 0.338, 0.5362], ["N", 0.667, 0.6714, 0.5362], ["N", 0.8237, 0.9974, 0.5361], ["N", 0.6736, 0.1882, 0.532], ["N", 0.8315, 0.5069, 0.5365], ["N", 0.005, 0.8475, 0.5381], ["N", 0.0011, 0.3298, 0.5386], ["Ga", 0.1657, 0.667, 0.4979], ["Ga", 0.3354, 0.999, 0.4969], ["Ga", 0.1632, 0.1661, 0.4973], ["Ga", 0.3309, 0.5004, 0.4966], ["Ga", 0.5, 0.8334, 0.4979], ["Ga", 0.5021, 0.3338, 0.4964], ["Ga", 0.6691, 0.6701, 0.4974], ["Ga", 0.8321, 0.9994, 0.4984], ["Ga", 0.6678, 0.1688, 0.4959], ["Ga", 0.8331, 0.5007, 0.4981], ["Ga", 0.0012, 0.8364, 0.499], ["Ga", 0.9993, 0.3319, 0.499], ["N", 0.0, 0.5, 0.4849], ["N", 0.1667, 0.8333, 0.4849], ["N", 0.0, 0.0, 0.4849], ["N", 0.1667, 0.3333, 0.4849], ["N", 0.3333, 0.6667, 0.4849], ["N", 0.3333, 0.1667, 0.4849], ["N", 0.5, 0.5, 0.4849], ["N", 0.6667, 0.8333, 0.4849], ["N", 0.5, 0.0, 0.4849], ["N", 0.6667, 0.3333, 0.4849], ["N", 0.8333, 0.6667, 0.4849], ["N", 0.8333, 0.1667, 0.4849], ["Ga", 0.0, 0.5, 0.4467], ["Ga", 0.1667, 0.8333, 0.4467], ["Ga", 0.0, 0.0, 0.4467], ["Ga", 0.1667, 0.3333, 0.4467], ["Ga", 0.3333, 0.6667, 0.4467], ["Ga", 0.3333, 0.1667, 0.4467], ["Ga", 0.5, 0.5, 0.4467], ["Ga", 0.6667, 0.8333, 0.4467], ["Ga", 0.5, 0.0, 0.4467], ["Ga", 0.6667, 0.3333, 0.4467], ["Ga", 0.8333, 0.6667, 0.4467], ["Ga", 0.8333, 0.1667, 0.4467], ["N", 0.1667, 0.6667, 0.4342], ["N", 0.3333, 1.0, 0.4342], ["N", 0.1667, 0.1667, 0.4342], ["N", 0.3333, 0.5, 0.4342], ["N", 0.5, 0.8333, 0.4342], ["N", 0.5, 0.3333, 0.4342], ["N", 0.6667, 0.6667, 0.4342], ["N", 0.8333, 1.0, 0.4342], ["N", 0.6667, 0.1667, 0.4342], ["N", 0.8333, 0.5, 0.4342], ["N", 0.0, 0.8333, 0.4342], ["N", 1.0, 0.3333, 0.4342], ["Ga", 0.1667, 0.6667, 0.3959], ["Ga", 0.3333, 1.0, 0.3959], ["Ga", 0.1667, 0.1667, 0.3959], ["Ga", 0.3333, 0.5, 0.3959], ["Ga", 0.5, 0.8333, 0.3959], ["Ga", 0.5, 0.3333, 0.3959], ["Ga", 0.6667, 0.6667, 0.3959], ["Ga", 0.8333, 1.0, 0.3959], ["Ga", 0.6667, 0.1667, 0.3959], ["Ga", 0.8333, 0.5, 0.3959], ["Ga", 0.0, 0.8333, 0.3959], ["Ga", 1.0, 0.3333, 0.3959], ["N", 0.0, 0.5, 0.3834], ["N", 0.1667, 0.8333, 0.3834], ["N", 0.0, 0.0, 0.3834], ["N", 0.1667, 0.3333, 0.3834], ["N", 0.3333, 0.6667, 0.3834], ["N", 0.3333, 0.1667, 0.3834], ["N", 0.5, 0.5, 0.3834], ["N", 0.6667, 0.8333, 0.3834], ["N", 0.5, 0.0, 0.3834], ["N", 0.6667, 0.3333, 0.3834], ["N", 0.8333, 0.6667, 0.3834], ["N", 0.8333, 0.1667, 0.3834], ["Ga", 0.0, 0.5, 0.3452], ["Ga", 0.1667, 0.8333, 0.3452], ["Ga", 0.0, 0.0, 0.3452], ["Ga", 0.1667, 0.3333, 0.3452], ["Ga", 0.3333, 0.6667, 0.3452], ["Ga", 0.3333, 0.1667, 0.3452], ["Ga", 0.5, 0.5, 0.3452], ["Ga", 0.6667, 0.8333, 0.3452], ["Ga", 0.5, 0.0, 0.3452], ["Ga", 0.6667, 0.3333, 0.3452], ["Ga", 0.8333, 0.6667, 0.3452], ["Ga", 0.8333, 0.1667, 0.3452], ["N", 0.1667, 0.6667, 0.3327], ["N", 0.3333, 1.0, 0.3327], ["N", 0.1667, 0.1667, 0.3327], ["N", 0.3333, 0.5, 0.3327], ["N", 0.5, 0.8333, 0.3327], ["N", 0.5, 0.3333, 0.3327], ["N", 0.6667, 0.6667, 0.3327], ["N", 0.8333, 1.0, 0.3327], ["N", 0.6667, 0.1667, 0.3327], ["N", 0.8333, 0.5, 0.3327], ["N", 0.0, 0.8333, 0.3327], ["N", 1.0, 0.3333, 0.3327], ["H", 0.3333, 1.0, 0.3128], ["H", 0.1667, 0.1667, 0.3128], ["H", 0.3333, 0.5, 0.3128], ["H", 0.5, 0.8333, 0.3128], ["H", 0.6667, 0.6667, 0.3128], ["H", 0.6667, 0.1667, 0.3128], ["H", 0.8333, 0.5, 0.3128], ["H", 0.0, 0.8333, 0.3128], ["H", 1.0, 0.3333, 0.3128], ["Ga", 0.0087, 0.5047, 0.9994], ["Ga", 0.1657, 0.8306, 0.0066], ["Ga", 0.9926, 0.9884, 0.9966], ["Ga", 0.1583, 0.3295, 0.9995], ["Ga", 0.3521, 0.6647, 0.9999], ["Ga", 0.3309, 0.1737, 0.9983], ["Ga", 0.4956, 0.517, 0.9986], ["Ga", 0.6653, 0.8288, 0.9992], ["Ga", 0.4816, 0.9828, 0.0014], ["Ga", 0.6645, 0.3317, 0.0078], ["Ga", 0.8215, 0.6495, 0.9985], ["Ga", 0.8232, 0.1567, 0.9983], ["N", 0.1783, 0.6689, 0.0122], ["N", 0.3275, 0.0053, 0.0127], ["N", 0.1582, 0.1596, 0.0108], ["N", 0.3223, 0.4887, 0.0138], ["N", 0.5043, 0.8325, 0.0145], ["N", 0.4992, 0.3415, 0.0105], ["N", 0.668, 0.6656, 0.013], ["N", 0.8323, 0.9959, 0.011], ["N", 0.655, 0.1571, 0.0114], ["N", 0.8374, 0.4958, 0.013], ["N", 0.9921, 0.8218, 0.0107], ["N", 0.9895, 0.3274, 0.0113], ["Ga", 0.1688, 0.6652, 0.0514], ["Ga", 0.3342, 0.0025, 0.0517], ["Ga", 0.1647, 0.1657, 0.0498], ["Ga", 0.3319, 0.4984, 0.0513], ["Ga", 0.5009, 0.8323, 0.0517], ["Ga", 0.4973, 0.3349, 0.051], ["Ga", 0.6665, 0.6667, 0.0508], ["Ga", 0.833, 0.9989, 0.05], ["Ga", 0.6663, 0.1635, 0.0514], ["Ga", 0.8363, 0.5023, 0.0517], ["Ga", 0.9969, 0.8327, 0.0508], ["Ga", 0.9989, 0.3322, 0.0501], ["N", 0.0, 0.5, 0.0632], ["N", 0.1667, 0.8333, 0.0632], ["N", 0.0, 0.0, 0.0632], ["N", 0.1667, 0.3333, 0.0632], ["N", 0.3333, 0.6667, 0.0632], ["N", 0.3333, 0.1667, 0.0632], ["N", 0.5, 0.5, 0.0632], ["N", 0.6667, 0.8333, 0.0632], ["N", 0.5, 0.0, 0.0632], ["N", 0.6667, 0.3333, 0.0632], ["N", 0.8333, 0.6667, 0.0632], ["N", 0.8333, 0.1667, 0.0632], ["Ga", 0.0, 0.5, 0.1015], ["Ga", 0.1667, 0.8333, 0.1015], ["Ga", 0.0, 0.0, 0.1015], ["Ga", 0.1667, 0.3333, 0.1015], ["Ga", 0.3333, 0.6667, 0.1015], ["Ga", 0.3333, 0.1667, 0.1015], ["Ga", 0.5, 0.5, 0.1015], ["Ga", 0.6667, 0.8333, 0.1015], ["Ga", 0.5, 0.0, 0.1015], ["Ga", 0.6667, 0.3333, 0.1015], ["Ga", 0.8333, 0.6667, 0.1015], ["Ga", 0.8333, 0.1667, 0.1015], ["N", 0.1667, 0.6667, 0.114], ["N", 0.3333, 1.0, 0.114], ["N", 0.1667, 0.1667, 0.114], ["N", 0.3333, 0.5, 0.114], ["N", 0.5, 0.8333, 0.114], ["N", 0.5, 0.3333, 0.114], ["N", 0.6667, 0.6667, 0.114], ["N", 0.8333, 1.0, 0.114], ["N", 0.6667, 0.1667, 0.114], ["N", 0.8333, 0.5, 0.114], ["N", 0.0, 0.8333, 0.114], ["N", 1.0, 0.3333, 0.114], ["Ga", 0.1667, 0.6667, 0.1522], ["Ga", 0.3333, 1.0, 0.1522], ["Ga", 0.1667, 0.1667, 0.1522], ["Ga", 0.3333, 0.5, 0.1522], ["Ga", 0.5, 0.8333, 0.1522], ["Ga", 0.5, 0.3333, 0.1522], ["Ga", 0.6667, 0.6667, 0.1522], ["Ga", 0.8333, 1.0, 0.1522], ["Ga", 0.6667, 0.1667, 0.1522], ["Ga", 0.8333, 0.5, 0.1522], ["Ga", 0.0, 0.8333, 0.1522], ["Ga", 1.0, 0.3333, 0.1522], ["N", 0.0, 0.5, 0.1647], ["N", 0.1667, 0.8333, 0.1647], ["N", 0.0, 0.0, 0.1647], ["N", 0.1667, 0.3333, 0.1647], ["N", 0.3333, 0.6667, 0.1647], ["N", 0.3333, 0.1667, 0.1647], ["N", 0.5, 0.5, 0.1647], ["N", 0.6667, 0.8333, 0.1647], ["N", 0.5, 0.0, 0.1647], ["N", 0.6667, 0.3333, 0.1647], ["N", 0.8333, 0.6667, 0.1647], ["N", 0.8333, 0.1667, 0.1647], ["Ga", 0.0, 0.5, 0.203], ["Ga", 0.1667, 0.8333, 0.203], ["Ga", 0.0, 0.0, 0.203], ["Ga", 0.1667, 0.3333, 0.203], ["Ga", 0.3333, 0.6667, 0.203], ["Ga", 0.3333, 0.1667, 0.203], ["Ga", 0.5, 0.5, 0.203], ["Ga", 0.6667, 0.8333, 0.203], ["Ga", 0.5, 0.0, 0.203], ["Ga", 0.6667, 0.3333, 0.203], ["Ga", 0.8333, 0.6667, 0.203], ["Ga", 0.8333, 0.1667, 0.203], ["N", 0.1667, 0.6667, 0.2155], ["N", 0.3333, 1.0, 0.2155], ["N", 0.1667, 0.1667, 0.2155], ["N", 0.3333, 0.5, 0.2155], ["N", 0.5, 0.8333, 0.2155], ["N", 0.5, 0.3333, 0.2155], ["N", 0.6667, 0.6667, 0.2155], ["N", 0.8333, 1.0, 0.2155], ["N", 0.6667, 0.1667, 0.2155], ["N", 0.8333, 0.5, 0.2155], ["N", 0.0, 0.8333, 0.2155], ["N", 1.0, 0.3333, 0.2155], ["H", 0.3333, 1.0, 0.2354], ["H", 0.1667, 0.1667, 0.2354], ["H", 0.3333, 0.5, 0.2354], ["H", 0.5, 0.8333, 0.2354], ["H", 0.6667, 0.6667, 0.2354], ["H", 0.6667, 0.1667, 0.2354], ["H", 0.8333, 0.5, 0.2354], ["H", 0.0, 0.8333, 0.2354], ["H", 1.0, 0.3333, 0.2354], ["O", 0.9707, 0.486, 0.5841], ["N", 0.6032, 0.5812, 0.8529], ["Mg", 0.4034, 0.5669, 0.8714], ["Mg", 0.8738, 0.1046, 0.8686], ["Sr", 0.103, 0.5553, 0.8486], ["Sr", 0.1289, 0.8778, 0.6963], ["Sr", 0.9607, 0.0531, 0.6636], ["N", 0.6598, 0.0715, 0.5773], ["Mg", 0.1651, 0.5163, 0.7059], ["O", 0.0721, 0.6061, 0.6822], ["Sr", 0.6332, 0.9781, 0.7719], ["Sr", 0.3893, 0.4039, 0.9319], ["Sr", 0.3304, 0.0035, 0.937], ["O", 0.0842, 0.8167, 0.746], ["O", 0.7032, 0.5576, 0.6872], ["N", 0.4838, 0.1814, 0.6658], ["O", 0.9259, 0.4191, 0.8124], ["N", 0.1674, 0.4527, 0.6303], ["O", 0.2901, 0.3687, 0.8571], ["Sr", 0.0473, 0.8903, 0.6082], ["Mg", 0.4007, 0.1284, 0.7024], ["O", 0.1824, 0.7923, 0.9174], ["Mg", 0.6299, 0.3482, 0.6855], ["O", 0.5558, 0.7628, 0.8], ["Mg", 0.1828, 0.2523, 0.7166], ["Sr", 0.0876, 0.314, 0.773], ["O", 0.2282, 0.8892, 0.583], ["Sr", 0.3742, 0.2218, 0.7603], ["Sr", 0.4109, 0.5052, 0.818], ["O", 0.0435, 0.529, 0.9642], ["Sr", 0.6568, 0.3122, 0.9395], ["O", 0.1476, 0.3307, 0.9629], ["Mg", 0.8227, 0.5094, 0.5978], ["Mg", 0.6976, 0.5409, 0.8869], ["Sr", 0.8945, 0.5488, 0.7159], ["O", 0.5733, 0.064, 0.9235], ["O", 0.1614, 0.195, 0.9131], ["O", 0.2999, 0.5201, 0.9034], ["N", 0.3095, 0.877, 0.7883], ["O", 0.7797, 0.3115, 0.6942], ["O", 0.253, 0.5511, 0.79], ["O", 0.304, 0.6427, 0.584], ["N", 0.9041, 0.3845, 0.7479], ["N", 0.9241, 0.7972, 0.6541], ["Mg", 0.4492, 0.3397, 0.8655], ["Mg", 0.9251, 0.0188, 0.7978], ["N", 0.9043, 0.9914, 0.8396], ["Sr", 0.6341, 0.8348, 0.8454], ["Mg", 0.5236, 0.6714, 0.6604], ["O", 0.7358, 0.1829, 0.8559], ["O", 0.7943, 0.1425, 0.9617], ["Mg", 0.7304, 0.5836, 0.6482], ["Sr", 0.5179, 0.1094, 0.8783], ["Sr", 0.9556, 0.6139, 0.9284], ["Mg", 0.2182, 0.3743, 0.6617], ["Mg", 0.7788, 0.1378, 0.9209], ["O", 0.6559, 0.8309, 0.6835], ["Mg", 0.5961, 0.9537, 0.9523], ["Sr", 0.8875, 0.746, 0.8454], ["O", 0.6545, 0.3384, 0.5865], ["Mg", 0.0206, 0.9635, 0.7449], ["O", 0.8059, 0.0102, 0.9004], ["Mg", 0.673, 0.683, 0.6024], ["Sr", 0.0503, 0.6021, 0.7782], ["Sr", 0.6918, 0.3796, 0.83], ["Sr", 0.4231, 0.2742, 0.6283], ["N", 0.0645, 0.297, 0.6936], ["Mg", 0.9801, 0.34, 0.951], ["Mg", 0.6671, 0.2443, 0.7392], ["Sr", 0.2762, 0.6567, 0.9384], ["Mg", 0.7992, 0.7685, 0.6852], ["O", 0.7753, 0.5907, 0.9641], ["O", 0.8701, 0.5297, 0.8663], ["Mg", 0.1342, 0.577, 0.6051], ["N", 0.3491, 0.5916, 0.6827], ["O", 0.9164, 0.9074, 0.7105], ["Mg", 0.7775, 0.0044, 0.6], ["Mg", 0.159, 0.3334, 0.8886], ["N", 0.8776, 0.3483, 0.9188], ["Mg", 0.8886, 0.2529, 0.7169], ["O", 0.2504, 0.6595, 0.7346], ["O", 0.2997, 0.399, 0.743], ["O", 0.8323, 0.6795, 0.5858], ["N", 0.6184, 0.809, 0.588], ["N", 0.5968, 0.2021, 0.7787], ["Sr", 0.1806, 0.1384, 0.8349], ["Mg", 0.8886, 0.241, 0.8292], ["Mg", 0.3657, 0.7439, 0.8068], ["O", 0.1804, 0.1986, 0.6418], ["Mg", 0.7131, 0.217, 0.6047], ["Sr", 0.4152, 0.8697, 0.6027], ["N", 0.4328, 0.1916, 0.8378], ["Mg", 0.4234, 0.7635, 0.7104], ["O", 0.5441, 0.7278, 0.7378], ["N", 0.9813, 0.0639, 0.5885], ["N", 0.6017, 0.7718, 0.9629], ["O", 0.7991, 0.7001, 0.9108], ["O", 0.2687, 0.354, 0.5832], ["O", 0.3317, 0.1936, 0.9621], ["Mg", 0.0053, 0.6684, 0.6505], ["Mg", 0.3559, 0.5239, 0.6063], ["Mg", 0.4431, 0.0802, 0.8061], ["O", 0.8335, 0.9218, 0.762], ["O", 0.7158, 0.0711, 0.7256], ["O", 0.7836, 0.1317, 0.6316], ["Sr", 0.5016, 0.5176, 0.7132], ["N", 0.4651, 0.6338, 0.9691], ["O", 0.1818, 0.7314, 0.6312], ["Mg", 0.7412, 0.904, 0.7246], ["O", 0.4183, 0.9088, 0.9681], ["Mg", 0.1148, 0.2492, 0.6091], ["O", 0.8382, 0.4986, 0.6354], ["Mg", 0.8566, 0.3547, 0.8808], ["Sr", 0.6169, 0.0567, 0.6789], ["Mg", 0.2799, 0.8466, 0.7464], ["Mg", 0.355, 0.5985, 0.7562], ["Mg", 0.1244, 0.8957, 0.7868], ["O", 0.3837, 0.9339, 0.7117], ["Sr", 0.9709, 0.9486, 0.9108], ["O", 0.8603, 0.1552, 0.7944], ["N", 0.5441, 0.5553, 0.6308], ["Mg", 0.732, 0.7152, 0.9453], ["Sr", 0.7219, 0.7068, 0.7796], ["O", 0.9402, 0.7377, 0.8005], ["Mg", 0.1415, 0.162, 0.9514], ["N", 0.1281, 0.0907, 0.7827], ["O", 0.0082, 0.3163, 0.8636], ["Sr", 0.9236, 0.3553, 0.6552], ["Mg", 0.8088, 0.2958, 0.7827], ["O", 0.9938, 0.9735, 0.9599], ["O", 0.2256, 0.1046, 0.7187], ["N", 0.5469, 0.3422, 0.8997], ["O", 0.3641, 0.6751, 0.8442], ["Mg", 0.2255, 0.6251, 0.6564], ["O", 0.54, 0.3015, 0.7218]]}, "structure_after_r2scan": {"lattice_angstrom": [[9.567, 5.524, 0.0], [-9.567, 5.524, 0.0], [0.0, 0.0, 51.184]], "sites_fractional": [["Ga", 0.0005, 0.4989, 0.5486], ["Ga", 0.1785, 0.8433, 0.5494], ["Ga", 0.992, 0.0149, 0.5528], ["Ga", 0.1796, 0.3349, 0.5503], ["Ga", 0.3308, 0.669, 0.5483], ["Ga", 0.3308, 0.1658, 0.5419], ["Ga", 0.4974, 0.5035, 0.5428], ["Ga", 0.657, 0.8327, 0.5527], ["Ga", 0.5279, 0.0185, 0.5489], ["Ga", 0.6655, 0.3338, 0.5503], ["Ga", 0.8392, 0.6729, 0.5492], ["Ga", 0.8141, 0.1597, 0.551], ["N", 0.1646, 0.6694, 0.5359], ["N", 0.348, 0.008, 0.5356], ["N", 0.1647, 0.1663, 0.5354], ["N", 0.3324, 0.5044, 0.5346], ["N", 0.4967, 0.8362, 0.5362], ["N", 0.4999, 0.3362, 0.5362], ["N", 0.6688, 0.6693, 0.5366], ["N", 0.8233, 0.9982, 0.5366], ["N", 0.6732, 0.1846, 0.5326], ["N", 0.8321, 0.5023, 0.5368], ["N", 0.0055, 0.8448, 0.5385], ["N", 0.0022, 0.3281, 0.5388], ["Ga", 0.1661, 0.667, 0.4979], ["Ga", 0.3359, 0.9989, 0.4972], ["Ga", 0.1633, 0.1659, 0.4972], ["Ga", 0.3313, 0.5006, 0.4966], ["Ga", 0.5003, 0.8339, 0.4983], ["Ga", 0.5024, 0.3339, 0.4966], ["Ga", 0.6693, 0.67, 0.4977], ["Ga", 0.8315, 0.9997, 0.4988], ["Ga", 0.6679, 0.1686, 0.4964], ["Ga", 0.833, 0.4999, 0.4983], ["Ga", 0.0012, 0.8362, 0.4992], ["Ga", 0.9989, 0.3311, 0.4992], ["N", 0.0, 0.5, 0.4849], ["N", 0.1667, 0.8333, 0.4849], ["N", 0.0, 0.0, 0.4849], ["N", 0.1667, 0.3333, 0.4849], ["N", 0.3333, 0.6667, 0.4849], ["N", 0.3333, 0.1667, 0.4849], ["N", 0.5, 0.5, 0.4849], ["N", 0.6667, 0.8333, 0.4849], ["N", 0.5, 0.0, 0.4849], ["N", 0.6667, 0.3333, 0.4849], ["N", 0.8333, 0.6667, 0.4849], ["N", 0.8333, 0.1667, 0.4849], ["Ga", 0.0, 0.5, 0.4467], ["Ga", 0.1667, 0.8333, 0.4467], ["Ga", 0.0, 0.0, 0.4467], ["Ga", 0.1667, 0.3333, 0.4467], ["Ga", 0.3333, 0.6667, 0.4467], ["Ga", 0.3333, 0.1667, 0.4467], ["Ga", 0.5, 0.5, 0.4467], ["Ga", 0.6667, 0.8333, 0.4467], ["Ga", 0.5, 0.0, 0.4467], ["Ga", 0.6667, 0.3333, 0.4467], ["Ga", 0.8333, 0.6667, 0.4467], ["Ga", 0.8333, 0.1667, 0.4467], ["N", 0.1667, 0.6667, 0.4342], ["N", 0.3333, 1.0, 0.4342], ["N", 0.1667, 0.1667, 0.4342], ["N", 0.3333, 0.5, 0.4342], ["N", 0.5, 0.8333, 0.4342], ["N", 0.5, 0.3333, 0.4342], ["N", 0.6667, 0.6667, 0.4342], ["N", 0.8333, 1.0, 0.4342], ["N", 0.6667, 0.1667, 0.4342], ["N", 0.8333, 0.5, 0.4342], ["N", 0.0, 0.8333, 0.4342], ["N", 1.0, 0.3333, 0.4342], ["Ga", 0.1667, 0.6667, 0.3959], ["Ga", 0.3333, 1.0, 0.3959], ["Ga", 0.1667, 0.1667, 0.3959], ["Ga", 0.3333, 0.5, 0.3959], ["Ga", 0.5, 0.8333, 0.3959], ["Ga", 0.5, 0.3333, 0.3959], ["Ga", 0.6667, 0.6667, 0.3959], ["Ga", 0.8333, 1.0, 0.3959], ["Ga", 0.6667, 0.1667, 0.3959], ["Ga", 0.8333, 0.5, 0.3959], ["Ga", 0.0, 0.8333, 0.3959], ["Ga", 1.0, 0.3333, 0.3959], ["N", 0.0, 0.5, 0.3834], ["N", 0.1667, 0.8333, 0.3834], ["N", 0.0, 0.0, 0.3834], ["N", 0.1667, 0.3333, 0.3834], ["N", 0.3333, 0.6667, 0.3834], ["N", 0.3333, 0.1667, 0.3834], ["N", 0.5, 0.5, 0.3834], ["N", 0.6667, 0.8333, 0.3834], ["N", 0.5, 0.0, 0.3834], ["N", 0.6667, 0.3333, 0.3834], ["N", 0.8333, 0.6667, 0.3834], ["N", 0.8333, 0.1667, 0.3834], ["Ga", 0.0, 0.5, 0.3452], ["Ga", 0.1667, 0.8333, 0.3452], ["Ga", 0.0, 0.0, 0.3452], ["Ga", 0.1667, 0.3333, 0.3452], ["Ga", 0.3333, 0.6667, 0.3452], ["Ga", 0.3333, 0.1667, 0.3452], ["Ga", 0.5, 0.5, 0.3452], ["Ga", 0.6667, 0.8333, 0.3452], ["Ga", 0.5, 0.0, 0.3452], ["Ga", 0.6667, 0.3333, 0.3452], ["Ga", 0.8333, 0.6667, 0.3452], ["Ga", 0.8333, 0.1667, 0.3452], ["N", 0.1667, 0.6667, 0.3327], ["N", 0.3333, 1.0, 0.3327], ["N", 0.1667, 0.1667, 0.3327], ["N", 0.3333, 0.5, 0.3327], ["N", 0.5, 0.8333, 0.3327], ["N", 0.5, 0.3333, 0.3327], ["N", 0.6667, 0.6667, 0.3327], ["N", 0.8333, 1.0, 0.3327], ["N", 0.6667, 0.1667, 0.3327], ["N", 0.8333, 0.5, 0.3327], ["N", 0.0, 0.8333, 0.3327], ["N", 1.0, 0.3333, 0.3327], ["H", 0.3333, 1.0, 0.3128], ["H", 0.1667, 0.1667, 0.3128], ["H", 0.3333, 0.5, 0.3128], ["H", 0.5, 0.8333, 0.3128], ["H", 0.6667, 0.6667, 0.3128], ["H", 0.6667, 0.1667, 0.3128], ["H", 0.8333, 0.5, 0.3128], ["H", 0.0, 0.8333, 0.3128], ["H", 1.0, 0.3333, 0.3128], ["Ga", 0.0075, 0.5025, 0.9988], ["Ga", 0.1686, 0.832, 0.0064], ["Ga", 0.9921, 0.9883, 0.997], ["Ga", 0.162, 0.3281, 0.999], ["Ga", 0.3533, 0.665, 0.9996], ["Ga", 0.3322, 0.1711, 0.998], ["Ga", 0.4994, 0.5167, 0.9989], ["Ga", 0.6661, 0.8283, 0.9995], ["Ga", 0.4898, 0.989, 0.001], ["Ga", 0.6654, 0.3322, 0.9987], ["Ga", 0.8292, 0.653, 0.9994], ["Ga", 0.8259, 0.1592, 0.9982], ["N", 0.1784, 0.6684, 0.0116], ["N", 0.3314, 0.0047, 0.0128], ["N", 0.1591, 0.1581, 0.0108], ["N", 0.3246, 0.4901, 0.0135], ["N", 0.504, 0.8321, 0.0142], ["N", 0.498, 0.3403, 0.0106], ["N", 0.6711, 0.6661, 0.0133], ["N", 0.8331, 0.9969, 0.0113], ["N", 0.6601, 0.1592, 0.0118], ["N", 0.8384, 0.4946, 0.0127], ["N", 0.9972, 0.8266, 0.0117], ["N", 0.9944, 0.3277, 0.0111], ["Ga", 0.1684, 0.6647, 0.0509], ["Ga", 0.3349, 0.0029, 0.0513], ["Ga", 0.1653, 0.1654, 0.0496], ["Ga", 0.3321, 0.4981, 0.051], ["Ga", 0.5008, 0.8329, 0.0513], ["Ga", 0.5, 0.3351, 0.0497], ["Ga", 0.6668, 0.6665, 0.0508], ["Ga", 0.833, 0.9997, 0.0499], ["Ga", 0.6667, 0.1663, 0.0502], ["Ga", 0.8338, 0.499, 0.0505], ["Ga", 0.9974, 0.8329, 0.0508], ["Ga", 0.999, 0.3321, 0.0498], ["N", 0.0, 0.5, 0.0632], ["N", 0.1667, 0.8333, 0.0632], ["N", 0.0, 0.0, 0.0632], ["N", 0.1667, 0.3333, 0.0632], ["N", 0.3333, 0.6667, 0.0632], ["N", 0.3333, 0.1667, 0.0632], ["N", 0.5, 0.5, 0.0632], ["N", 0.6667, 0.8333, 0.0632], ["N", 0.5, 0.0, 0.0632], ["N", 0.6667, 0.3333, 0.0632], ["N", 0.8333, 0.6667, 0.0632], ["N", 0.8333, 0.1667, 0.0632], ["Ga", 0.0, 0.5, 0.1015], ["Ga", 0.1667, 0.8333, 0.1015], ["Ga", 0.0, 0.0, 0.1015], ["Ga", 0.1667, 0.3333, 0.1015], ["Ga", 0.3333, 0.6667, 0.1015], ["Ga", 0.3333, 0.1667, 0.1015], ["Ga", 0.5, 0.5, 0.1015], ["Ga", 0.6667, 0.8333, 0.1015], ["Ga", 0.5, 0.0, 0.1015], ["Ga", 0.6667, 0.3333, 0.1015], ["Ga", 0.8333, 0.6667, 0.1015], ["Ga", 0.8333, 0.1667, 0.1015], ["N", 0.1667, 0.6667, 0.114], ["N", 0.3333, 1.0, 0.114], ["N", 0.1667, 0.1667, 0.114], ["N", 0.3333, 0.5, 0.114], ["N", 0.5, 0.8333, 0.114], ["N", 0.5, 0.3333, 0.114], ["N", 0.6667, 0.6667, 0.114], ["N", 0.8333, 1.0, 0.114], ["N", 0.6667, 0.1667, 0.114], ["N", 0.8333, 0.5, 0.114], ["N", 0.0, 0.8333, 0.114], ["N", 1.0, 0.3333, 0.114], ["Ga", 0.1667, 0.6667, 0.1522], ["Ga", 0.3333, 1.0, 0.1522], ["Ga", 0.1667, 0.1667, 0.1522], ["Ga", 0.3333, 0.5, 0.1522], ["Ga", 0.5, 0.8333, 0.1522], ["Ga", 0.5, 0.3333, 0.1522], ["Ga", 0.6667, 0.6667, 0.1522], ["Ga", 0.8333, 1.0, 0.1522], ["Ga", 0.6667, 0.1667, 0.1522], ["Ga", 0.8333, 0.5, 0.1522], ["Ga", 0.0, 0.8333, 0.1522], ["Ga", 1.0, 0.3333, 0.1522], ["N", 0.0, 0.5, 0.1647], ["N", 0.1667, 0.8333, 0.1647], ["N", 0.0, 0.0, 0.1647], ["N", 0.1667, 0.3333, 0.1647], ["N", 0.3333, 0.6667, 0.1647], ["N", 0.3333, 0.1667, 0.1647], ["N", 0.5, 0.5, 0.1647], ["N", 0.6667, 0.8333, 0.1647], ["N", 0.5, 0.0, 0.1647], ["N", 0.6667, 0.3333, 0.1647], ["N", 0.8333, 0.6667, 0.1647], ["N", 0.8333, 0.1667, 0.1647], ["Ga", 0.0, 0.5, 0.203], ["Ga", 0.1667, 0.8333, 0.203], ["Ga", 0.0, 0.0, 0.203], ["Ga", 0.1667, 0.3333, 0.203], ["Ga", 0.3333, 0.6667, 0.203], ["Ga", 0.3333, 0.1667, 0.203], ["Ga", 0.5, 0.5, 0.203], ["Ga", 0.6667, 0.8333, 0.203], ["Ga", 0.5, 0.0, 0.203], ["Ga", 0.6667, 0.3333, 0.203], ["Ga", 0.8333, 0.6667, 0.203], ["Ga", 0.8333, 0.1667, 0.203], ["N", 0.1667, 0.6667, 0.2155], ["N", 0.3333, 1.0, 0.2155], ["N", 0.1667, 0.1667, 0.2155], ["N", 0.3333, 0.5, 0.2155], ["N", 0.5, 0.8333, 0.2155], ["N", 0.5, 0.3333, 0.2155], ["N", 0.6667, 0.6667, 0.2155], ["N", 0.8333, 1.0, 0.2155], ["N", 0.6667, 0.1667, 0.2155], ["N", 0.8333, 0.5, 0.2155], ["N", 0.0, 0.8333, 0.2155], ["N", 1.0, 0.3333, 0.2155], ["H", 0.3333, 1.0, 0.2354], ["H", 0.1667, 0.1667, 0.2354], ["H", 0.3333, 0.5, 0.2354], ["H", 0.5, 0.8333, 0.2354], ["H", 0.6667, 0.6667, 0.2354], ["H", 0.6667, 0.1667, 0.2354], ["H", 0.8333, 0.5, 0.2354], ["H", 0.0, 0.8333, 0.2354], ["H", 1.0, 0.3333, 0.2354], ["O", 0.9849, 0.4908, 0.5841], ["N", 0.6373, 0.5837, 0.8544], ["Mg", 0.4336, 0.5633, 0.8702], ["Mg", 0.9175, 0.1133, 0.8629], ["Sr", 0.1506, 0.5513, 0.8388], ["Sr", 0.1637, 0.8349, 0.7005], ["Sr", 0.0465, 0.0383, 0.6685], ["N", 0.6563, 0.0752, 0.5796], ["Mg", 0.1699, 0.496, 0.7089], ["O", 0.0797, 0.5853, 0.6837], ["Sr", 0.6814, 0.9705, 0.771], ["Sr", 0.4045, 0.3946, 0.9336], ["Sr", 0.3569, 0.0166, 0.9334], ["O", 0.1539, 0.836, 0.7468], ["O", 0.7254, 0.5344, 0.6827], ["N", 0.5287, 0.1606, 0.6518], ["O", 0.9631, 0.4142, 0.8036], ["N", 0.1807, 0.442, 0.6294], ["O", 0.3309, 0.3655, 0.8551], ["Sr", 0.0417, 0.8789, 0.6064], ["Mg", 0.4176, 0.1214, 0.6882], ["O", 0.1963, 0.7964, 0.919], ["Mg", 0.6641, 0.3288, 0.674], ["O", 0.6101, 0.764, 0.8007], ["Mg", 0.2108, 0.2469, 0.7129], ["Sr", 0.134, 0.3059, 0.7718], ["O", 0.2299, 0.8825, 0.5836], ["Sr", 0.4026, 0.1955, 0.7517], ["Sr", 0.4648, 0.5082, 0.8167], ["O", 0.0487, 0.5191, 0.9636], ["Sr", 0.691, 0.3017, 0.9361], ["O", 0.1553, 0.3202, 0.9624], ["Mg", 0.827, 0.4909, 0.5977], ["Mg", 0.7011, 0.5565, 0.8907], ["Sr", 0.875, 0.489, 0.7142], ["O", 0.6003, 0.0556, 0.9195], ["O", 0.1721, 0.1833, 0.9114], ["O", 0.3285, 0.514, 0.9023], ["N", 0.3653, 0.8824, 0.7885], ["O", 0.7839, 0.2671, 0.6927], ["O", 0.3013, 0.5507, 0.789], ["O", 0.3113, 0.64, 0.5839], ["N", 0.997, 0.3913, 0.7414], ["N", 0.9346, 0.7796, 0.6514], ["Mg", 0.4973, 0.3478, 0.8632], ["Mg", 0.965, 0.0079, 0.7964], ["N", 0.9573, 0.984, 0.8388], ["Sr", 0.6804, 0.8321, 0.8476], ["Mg", 0.5318, 0.6461, 0.6585], ["O", 0.7827, 0.1917, 0.8504], ["O", 0.8065, 0.1446, 0.961], ["Mg", 0.7461, 0.5761, 0.6443], ["Sr", 0.5701, 0.117, 0.8741], ["Sr", 0.9712, 0.6194, 0.9297], ["Mg", 0.2404, 0.3639, 0.6593], ["Mg", 0.8049, 0.1249, 0.9162], ["O", 0.6592, 0.7888, 0.6857], ["Mg", 0.6148, 0.9615, 0.9521], ["Sr", 0.9268, 0.7325, 0.8413], ["O", 0.6481, 0.3316, 0.5874], ["Mg", 0.0454, 0.9412, 0.7453], ["O", 0.8242, 0.0024, 0.8923], ["Mg", 0.6753, 0.6723, 0.6003], ["Sr", 0.1053, 0.6038, 0.7718], ["Sr", 0.7491, 0.3892, 0.8259], ["Sr", 0.4384, 0.2751, 0.618], ["N", 0.083, 0.274, 0.69], ["Mg", 0.994, 0.334, 0.9496], ["Mg", 0.6285, 0.1481, 0.726], ["Sr", 0.2935, 0.6541, 0.9361], ["Mg", 0.8193, 0.7444, 0.6834], ["O", 0.8178, 0.6284, 0.9643], ["O", 0.9396, 0.5325, 0.858], ["Mg", 0.1452, 0.5708, 0.6055], ["N", 0.3614, 0.5649, 0.6822], ["O", 0.9329, 0.8517, 0.7125], ["Mg", 0.7781, 0.0036, 0.5999], ["Mg", 0.1945, 0.3299, 0.8858], ["N", 0.9077, 0.3376, 0.9147], ["Mg", 0.9142, 0.2259, 0.7141], ["O", 0.3099, 0.674, 0.7333], ["O", 0.3302, 0.3814, 0.7401], ["O", 0.8343, 0.6641, 0.5863], ["N", 0.623, 0.8039, 0.5888], ["N", 0.6321, 0.185, 0.7685], ["Sr", 0.2313, 0.141, 0.831], ["Mg", 0.9251, 0.2471, 0.8229], ["Mg", 0.4209, 0.7473, 0.8056], ["O", 0.2122, 0.1954, 0.6386], ["Mg", 0.6707, 0.1895, 0.6132], ["Sr", 0.4169, 0.8669, 0.6039], ["N", 0.4904, 0.2052, 0.8342], ["Mg", 0.4733, 0.7303, 0.7082], ["O", 0.5842, 0.6988, 0.7384], ["N", 0.9842, 0.0614, 0.5884], ["N", 0.6116, 0.7738, 0.9632], ["O", 0.8254, 0.7147, 0.9119], ["O", 0.2832, 0.3487, 0.5817], ["O", 0.3188, 0.1714, 0.9618], ["Mg", 0.0143, 0.65, 0.6507], ["Mg", 0.3658, 0.5213, 0.6046], ["Mg", 0.4956, 0.0913, 0.8013], ["O", 0.8692, 0.9126, 0.7613], ["O", 0.7434, 0.0406, 0.7235], ["O", 0.7792, 0.1102, 0.6323], ["Sr", 0.5319, 0.4902, 0.7095], ["N", 0.4759, 0.6374, 0.9686], ["O", 0.1967, 0.718, 0.6336], ["Mg", 0.7692, 0.8745, 0.724], ["O", 0.4421, 0.9326, 0.9668], ["Mg", 0.1284, 0.241, 0.6078], ["O", 0.8411, 0.4694, 0.6363], ["Mg", 0.9167, 0.3669, 0.8767], ["Sr", 0.6493, 0.0247, 0.6719], ["Mg", 0.3497, 0.8622, 0.7466], ["Mg", 0.3937, 0.5828, 0.7542], ["Mg", 0.1738, 0.8922, 0.7855], ["O", 0.4391, 0.9762, 0.713], ["Sr", 0.9983, 0.9444, 0.9005], ["O", 0.9004, 0.1479, 0.7907], ["N", 0.5533, 0.5398, 0.6287], ["Mg", 0.7902, 0.7694, 0.9478], ["Sr", 0.7536, 0.6913, 0.7758], ["O", 0.9832, 0.7309, 0.7967], ["Mg", 0.1348, 0.1447, 0.9495], ["N", 0.1692, 0.0811, 0.7804], ["O", 0.0542, 0.3182, 0.8581], ["Sr", 0.9444, 0.3269, 0.6524], ["Mg", 0.8505, 0.2916, 0.7718], ["O", 0.9734, 0.9626, 0.9598], ["O", 0.2374, 0.0915, 0.7036], ["N", 0.5701, 0.347, 0.9001], ["O", 0.4096, 0.6787, 0.843], ["Mg", 0.2348, 0.6034, 0.6573], ["O", 0.552, 0.2779, 0.7108]]}, "definitions": "The barrier for holes is the channel's valence edge less the insulator's, and that for electrons is the insulator's conduction edge less the channel's. By our own rule, the glass's valence edge passes over one filled level for every 20 anions, which in oxides usually puts it 0.2 to 0.7 eV under the highest, and with nitrogen can put it further. Its conduction edge passes over up to as many empty levels that are spread over fewer than ten atoms.", "run_times": ["r²SCAN and HSE06 on the channel's crystal (4 atoms): 11 s on 16 vCPUs (Intel Xeon).", "melt, quench and vibrations of the glass with PET-MAD, 6 runs (121 atoms): 2,590 to 3,122 s each on 4 vCPUs (AMD EPYC).", "r²SCAN relaxation of the glass in the DFT code, 6 runs (121 atoms): 208 to 707 s each on 16 vCPUs (Intel Xeon).", "levels of the glass in the DFT code, once with HSE06 and twice with dielectric-dependent PBE0, 6 runs (121 atoms): 624 to 1,468 s each on 16 vCPUs (Intel Xeon).", "melt and quench of the insulator on the channel with PET-MAD, 10 runs (303 atoms): 765 to 2,216 s each on 16 vCPUs (AMD EPYC, Intel Xeon).", "r²SCAN relaxation of the stack in the DFT code, 10 runs (393 atoms): 577 to 1,870 s each on 16 vCPUs (Intel Xeon)."]}